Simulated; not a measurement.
{"series": "adsorption of a growth species, as the crystal changes (reaction: GaCH₃(g) → GaCH₃*; face: (10-10); cover: none)", "what_changes": "the crystal", "about": "These values are gathered from the members' own records, and the series may have further members that aren't given here. A pair of members is compared in the methods that have both. The methods disagree on it if two put it in opposite orders, each by more than any stated margin, and it's otherwise too close to tell if one is within that margin. Signs are counted likewise. A percentage is null where the mean size is within the margin. Agreement between methods doesn't show that they're right.", "quantities": [{"quantity": "the adsorption energy, in eV", "methods_and_checks": ["Plane-wave PAW DFT on slabs in the DFT code, with no zero-point terms. A learned potential proposed the structures, r²SCAN+rVV10 converged them, and any other method is a single point on those. This sort of step hasn't been checked against measurements. Where 17 of our saddles' energies from the gas were set against experiments, mostly for small molecules on silicon and metals, r²SCAN+rVV10 was off by 0.38 eV on average (70% of their mean size), and too low in 16. On the same structures the error was 0.30 eV (55%) in rev-vdW-DF2, 0.28 eV (51%) in RPBE. RPBE has no dispersion term, so can put a state that dispersion binds, as it does a large adsorbed molecule, far too high. The methods' agreement is therefore also counted without it."], "members": [{"member": "AlN", "r²SCAN+rVV10": -2.47, "HSE06-D3(BJ)": -2.54, "rev-vdW-DF2": -2.14, "RPBE": -1.68, "ωB97M-V": -2.26}, {"member": "GaN", "r²SCAN+rVV10": -2.62, "HSE06-D3(BJ)": -2.63, "rev-vdW-DF2": -2.27, "RPBE": -1.78, "ωB97M-V": -2.41}, {"member": "InN", "r²SCAN+rVV10": -3.03, "HSE06-D3(BJ)": -3.02, "rev-vdW-DF2": -2.63, "RPBE": -2.15}], "agreement": {"margin": 0.03, "all methods but RPBE": {"on_each_member's_sign": {"agree": 3, "disagree": 0}, "on_each_pair's_order": {"agree": 3, "disagree": 0}}, "all methods": {"on_each_member's_sign": {"agree": 3, "disagree": 0}, "on_each_pair's_order": {"agree": 3, "disagree": 0}}, "HSE06-D3(BJ) against r²SCAN+rVV10": {"on_each_member's_sign": {"agree": 3, "disagree": 0}, "on_each_pair's_order": {"agree": 3, "disagree": 0}, "mean_difference": -0.0233, "mean_absolute_difference_as_percent_of_the_mean_size": 1.1, "mean_absolute_difference_in_changes_between_members_as_percent_of_their_mean_size": 14.3}, "rev-vdW-DF2 against r²SCAN+rVV10": {"on_each_member's_sign": {"agree": 3, "disagree": 0}, "on_each_pair's_order": {"agree": 3, "disagree": 0}, "mean_difference": 0.36, "mean_absolute_difference_as_percent_of_the_mean_size": 13.3, "mean_absolute_difference_in_changes_between_members_as_percent_of_their_mean_size": 12.5}, "ωB97M-V against r²SCAN+rVV10": {"on_each_member's_sign": {"agree": 2, "disagree": 0}, "on_each_pair's_order": {"agree": 1, "disagree": 0}, "mean_difference": 0.21, "mean_absolute_difference_as_percent_of_the_mean_size": 8.3, "mean_absolute_difference_in_changes_between_members_as_percent_of_their_mean_size": 0.0}, "RPBE against r²SCAN+rVV10": {"on_each_member's_sign": {"agree": 3, "disagree": 0}, "on_each_pair's_order": {"agree": 3, "disagree": 0}, "mean_difference": 0.837, "mean_absolute_difference_as_percent_of_the_mean_size": 30.9, "mean_absolute_difference_in_changes_between_members_as_percent_of_their_mean_size": 16.1}}}]}